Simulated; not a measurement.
{"formula": "C17H23NO4", "space_group": "P1", "property": "effective masses", "method": {"name": "r²SCAN+rVV10 without spin–orbit coupling or phonons, as the bare bands' conductivity masses, averaged over each edge's carriers at 300 K", "program": "The DFT code and BoltzTraP2 26.3.1"}, "notes": ["A carrier's mass is the harmonic mean over directions.", "The distance to the next band is the least at one k-point, among the states within 0.1 eV of the edge.", "A density-of-states mass gives the effective density of states at 300 K, and can lie under the conductivity mass where a band isn't parabolic.", "Values are capped at 50 mₑ. A heavier mass is only rough, and the interpolation's noise can make it far too light.", "Coordinates of k are in the reciprocal axes of the conventional cell.", "The remaining notes are on the crystal's structure and ground state.", "In a crystal of molecules, the gap in r²SCAN+rVV10 was typically 35 to 45% narrower than by G₀W₀ in our tests."], "caution": "Some of these results are doubtful; see the notes after them.", "values": {"electron_mass_mₑ": 2.2, "electron_masses_by_direction_mₑ": {"at 2° from a": 1.1, "at 7° from the normal to the ac plane": 2.2, "normal to the ab plane": "over 50"}, "electron_density_of_states_mass_mₑ": 3.0, "effective_density_of_conduction_states_at_300_K_per_cm3": 1.3e+20, "conduction_bottom_at": "zone-boundary point k = (0.5, 0, −0.5)", "distance_to_the_next_conduction_band_eV": 0.34, "hole_mass_mₑ": 31, "hole_masses_by_direction_mₑ": {"at 5° from [110]": 14, "at 9° from [1−10]": "over 50", "at 9° from the normal to the ab plane": "over 50"}, "hole_density_of_states_mass_mₑ": 17, "effective_density_of_valence_states_at_300_K_per_cm3": 1.8e+21, "valence_top_at": "zone-boundary point k = (0.5, −0.5, 0.5)", "distance_to_the_next_valence_band_eV": 0.25}, "structure": {"cell": {"a": 5.377, "b": 5.881, "c": 12.021, "alpha": 95.64, "beta": 92.76, "gamma": 108.74}, "sites": [["C", "1a", 0, 0, 0], ["C", "1a", -0.0053, 0.7112, 0.8389], ["C", "1a", 0.0234, 0.8265, 0.0817], ["C", "1a", 0.0419, 0.5415, 0.9185], ["C", "1a", 0.1045, 0.9471, 0.6846], ["C", "1a", 0.1767, 0.6692, 0.0325], ["C", "1a", 0.1958, 0.1434, 0.5162], ["C", "1a", 0.2292, 0.844, 0.7754], ["C", "1a", 0.3296, 0.3598, 0.3494], ["C", "1a", 0.342, 0.1753, 0.4121], ["C", "1a", 0.482, 0.4133, 0.2594], ["C", "1a", 0.5015, 0.0391, 0.3795], ["C", "1a", 0.646, 0.2807, 0.2291], ["C", "1a", 0.6527, 0.0915, 0.2886], ["C", "1a", 0.8038, 0.5694, 0.7369], ["C", "1a", 0.8316, 0.7495, 0.6503], ["C", "1a", 0.8669, 0.6507, 0.5324], ["H", "1a", -0.0169, 0.1005, 0.494], ["H", "1a", 0.0902, 0.1224, 0.7164], ["H", "1a", 0.1208, 0.93, 0.1616], ["H", "1a", 0.1553, 0.438, 0.8774], ["H", "1a", 0.1948, 0.1268, 0.9896], ["H", "1a", 0.1857, 0.5349, 0.0878], ["H", "1a", 0.2079, 0.4685, 0.3743], ["H", "1a", 0.2599, 0.3166, 0.5702], ["H", "1a", 0.2989, 0.7045, 0.7342], ["H", "1a", 0.3801, 0.7815, 0.0243], ["H", "1a", 0.477, 0.5631, 0.2147], ["H", "1a", 0.5091, 0.8936, 0.4265], ["H", "1a", 0.5217, 0.312, 0.79], ["H", "1a", 0.5869, 0.9554, 0.8522], ["H", "1a", 0.6691, 0.823, 0.6511], ["H", "1a", 0.7688, 0.3263, 0.1603], ["H", "1a", 0.7801, -0.013, 0.2661], ["H", "1a", 0.7706, 0.7173, 0.4669], ["H", "1a", 0.8004, 0.4537, 0.5173], ["H", "1a", 0.8253, 0.7124, 0.0971], ["H", "1a", 0.881, 0.426, 0.704], ["H", "1a", 0.8485, 0.4138, 0.9313], ["H", "1a", 0.8737, 0.1026, 0.0288], ["O", "1a", 0.1481, 0.7299, 0.5249], ["O", "1a", 0.446, 0.0241, 0.839], ["O", "1a", 0.5411, 0.4661, 0.7608], ["O", "1a", 0.8753, 0.8758, 0.8924], ["N", "1a", 0.2525, 0.971, 0.5848]], "relaxed_in": "r²SCAN+rVV10", "starting_structure": "a measured one from the Crystallography Open Database"}, "ground_state": {"method": "r²SCAN+rVV10", "program": "dft", "energy_above_hull_meV_per_atom": 204, "magnetic_order": "none"}, "notes_on_the_results": {"notes": ["Electrons, whose edge lies at the zone-boundary point k = (0.5, 0, −0.5): 1.12 mₑ at 2° from a, 2.19 at 7° from the normal to the ac plane and 2100 normal to the ab plane, with a harmonic mean of 2.22. Their density-of-states mass, with all bands and valleys, is 2.99 mₑ. At the edge's own wavevector, the next band lies 0.54 eV higher. Among the states within 0.1 eV of the edge, that vertical distance falls to about 0.34 eV.", "Holes, whose edge lies at the zone-boundary point k = (0.5, −0.5, 0.5): 14.3 mₑ at 5° from [110], 51 at 9° from [1−10] and 170 at 9° from the normal to the ab plane, with a harmonic mean of 31.5. Their density-of-states mass, with all bands and valleys, is 17.2 mₑ. At the edge's own wavevector, the next band lies 0.43 eV lower. Among the states within 0.1 eV of the edge, that vertical distance falls to about 0.25 eV.", "The remaining notes are on the crystal's structure and ground state.", "Its volume ends 8% smaller than in the measured structure from which it began. The calculation leaves out thermal and zero-point expansion."], "on_the_method": {"known_error": "We have no test on crystals of molecules or on bands as narrow as its holes', whose masses depend strongly on the functional, and whose real carriers often hop as small polarons."}}, "run_times": {"this_property": ["r²SCAN+rVV10 single point with band energies, 5 runs (45 atoms, 32 k-points): from 21 s (bands at 85 k-points) to 30 s (bands at 320 k-points) on 16 vCPUs (AMD EPYC), summing to 2.1 min.", "BoltzTraP2, band interpolation and Boltzmann transport (45 atoms, 5 bands, 378 irreducible k-points): 6 s on 4 vCPUs (AMD EPYC).", "Together these used 33 vCPU-minutes."]}}